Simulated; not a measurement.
{"formula": "Pd3Pt4Al", "space_group": "I4/mmm", "property": "magnetic ground state among collinear orders", "method": {"name": "r²SCAN", "program": "dft", "known_error": "On metals with no moment on V to Ni or in an f shell in our tests, it told rightly whether a magnet has a net moment or is an antiferromagnet in 4 of 7, gave moments to 7 of 18 that have no magnetic order, and made weak magnets' moments several times too large. Its competing phases and elements may have used any of our builds. Put on one zero, their energies agreed within 0.13 meV per atom in nine of ten, but about one magnetic run in fifty ended in another state."}, "notes": ["The moments are spins alone, and a site's is that within a sphere whose radius is about 0.4 of its atom's shortest bond.", "A label such as Pd1 counts that element's sites, in the structure's order.", "The values with spin–orbit coupling rest on a further run, with no atom moved and the spins started along c. All the others leave it out.", "The polarisation is averaged over about 0.1 eV."], "caution": "Some of these results are doubtful; see the notes after them.", "structure": {"cell": {"a": 3.905, "c": 15.573}, "sites": [["Pd", "2a", 0, 0, 0], ["Pd", "4e", 0, 0, 0.2475], ["Pt", "8g", 0, 0.5, 0.1205], ["Al", "2b", 0, 0, 0.5]], "relaxed_in": "r²SCAN", "starting_structure": "a calculated one from the Alexandria database"}, "values": {"magnetic_order": "ferromagnetic", "kind_of_order_is_decided_in_this_method": false, "net_moment_μB_per_formula_unit": 0.55, "magnetisation_T": 0.054, "site_moments_μB": {"Pd1": 0.11, "Pd2": 0.09, "Pt": 0.08}, "spin_polarisation_at_fermi_level_percent": 7, "with_spin_orbit": {"net_spin_moment_μB_per_formula_unit": 0.0}, "without_it_on_the_same_k_points": {"net_spin_moment_μB_per_formula_unit": 0.42}, "list_of_orders": [{"order": "parallel spins", "energy_meV_per_magnetic_atom": -0.7}, {"order": "no moments", "energy_meV_per_magnetic_atom": 0}]}, "ground_state": {"method": "r²SCAN", "program": "dft", "energy_above_hull_meV_per_atom": 4}, "notes_on_the_results": {"notes": ["By their coarse meshes of k-points, the list's energies can be several meV off.", "The magnetic order is undecided, since the lowest states are too close to rank with confidence. One of them has no moments, and the values are for another. DFT often gives a metal weak moments that the real one lacks, so this one's may not be real.", "This is the lowest state found from 11 collinear starts. The list's distances and energies, per Pd or Pt atom, are from rougher runs with fewer k-points, on the structure relaxed from parallel spins. With the full k-points, and relaxed only where that promised a gain, the best other state lies 0.2 meV per Pd or Pt atom higher.", "Its states at the Fermi level have no value with spin–orbit coupling, since the ground state and the further runs with it and without it don't all have the same net moment, which may or may not be the coupling's doing.", "The moments vanish in a run with spin–orbit coupling, so the magnetic order that is given may exist only without it."]}}